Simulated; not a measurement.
{"formula": "Sr4(BO3)2(O2)", "space_group": "P-1", "property": "refractive index and optical absorption", "method": {"name": "r²SCAN by independent particles, moved to HSE06's gap, without excitons, local fields, phonons or spin–orbit coupling", "program": "dft", "known_error": "In our tests on 54 crystals with direct gaps over 1.2 eV, it missed the refractive index measured below the gap by 3% on average, while Abbe numbers were about a quarter too high, and absorption near the edge was often only half the measured."}, "notes": ["The remaining notes are on the crystal's structure and ground state.", "The gap in r²SCAN is typically 20 to 30% too narrow, by our tests."], "caution": "The crystal's structure or ground state is in some doubt; see the notes after the results.", "values": {"refractive_index_at_long_wavelengths": 1.66, "electronic_permittivity": 2.77, "refractive_index_at_589_nm": 1.68, "refractive_index_at_589_nm_by_polarisation": {"at 8° from a": 1.63, "at 20° from c": 1.68, "at 52° from b": 1.72}, "birefringence_at_long_wavelengths": 0.084, "birefringence_at_589_nm": 0.087, "abbe_number": 58, "onset_of_direct_absorption_at_1_per_μm_eV": 5.57, "onset_above_band_gap_eV": 0.69, "onset_of_direct_absorption_at_10_per_μm_eV": 6.92, "direct_absorption_at_589_nm_per_μm": 0, "efficiency_of_an_ideal_solar_cell_0.5_μm_thick_by_direct_absorption_percent": 0.0}, "structure": {"cell": {"a": 6.66, "b": 8.706, "c": 8.63, "alpha": 120.43, "beta": 88.8, "gamma": 104.02}, "sites": [["Sr", "2i", 0.1696, 0.102, 0.3814], ["Sr", "2i", 0.2138, 0.3902, 0.8776], ["Sr", "2i", 0.2615, 0.6093, 0.465], ["Sr", "2i", 0.278, 0.0181, 0.9069], ["B", "2i", 0.0032, 0.3089, 0.1385], ["B", "2i", 0.4708, 0.6382, 0.7811], ["O", "2i", -0.001, 0.2861, 0.2877], ["O", "2i", 0.0421, 0.8449, 0.0355], ["O", "2i", 0.0595, 0.484, 0.167], ["O", "2i", 0.2161, 0.0708, 0.6526], ["O", "2i", 0.1792, 0.8838, 0.4874], ["O", "2i", 0.3757, 0.465, 0.6343], ["O", "2i", 0.4897, 0.202, 0.2307], ["O", "2i", 0.4728, 0.3455, 0.0578]], "relaxed_in": "r²SCAN", "starting_structure": "a calculated one from the Alexandria database"}, "ground_state": {"method": "r²SCAN", "program": "dft", "energy_above_hull_meV_per_atom": 53, "magnetic_order": "none"}, "notes_on_the_results": {"notes": ["Every transition is moved up by 1.13 eV, which makes the least direct gap 4.90 eV, as in HSE06. The band gap in HSE06 is 4.88 eV, and without phonons nothing is absorbed between the two.", "The transition across r²SCAN's least direct gap, at Γ, is forbidden or nearly so: its Kane energy 2|p|²/m is under 0.01 eV. No transition at that point up to 3.0 eV higher has a mean Kane energy of 1 eV.", "Direct absorption that is under 1 per μm, but can still matter in a thick piece, begins at the least direct gap of 4.90 eV.", "Some polarisation reaches 1 per μm at 5.17 eV, and each has done so by 5.90 eV. But they don't all reach it at once until 6.32 eV.", "Up to 12 eV, the mean ε₂, smoothed, has a peak of 4.5 at 11.0 eV.", "The onsets share the error of HSE06's gap. In our tests on crystals other than halides to which it gave 4 to 6 eV, HSE06 missed 14 measured band gaps by 0.4 eV on average, nearly always too narrow, and 28 edges of absorption by as much, either way.", "The remaining notes are on the crystal's structure and ground state.", "The crystal's relaxation moved far from the starting structure."]}, "run_times": {"this_property": ["HSE06 single point with band energies (28 atoms, 18 k-points, bands at 6 k-points): 32 s on 16 vCPUs (AMD EPYC).", "r²SCAN single point with independent-particle optics, 2 runs (28 atoms, 48 k-points): 21 s (1 k-point for the optics, 90 empty bands) and 6.8 min (128 empty bands) on 16 vCPUs (AMD EPYC).", "Together these used 2.0 vCPU-hours."]}}